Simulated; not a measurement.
{"material": "amorphous Hf₈₉Y₁₁ oxide", "nominal_atomic_percent": {"Hf": 30.22, "O": 66.04, "Y": 3.74}, "how_its_cells_were_made": "The learned potential PET-MAD-S 1.6 cooled 6 melts of about 101 atoms (starting temperature 4300 to 4500 K) at 96 to 280 K/ps, with its pressure corrected to DFT's, to 45% of their starting temperature, and then to 300 K in a few ps. VASP, in r²SCAN+rVV10 without spin, then relaxed each glass's atoms and volume at 0 K. Springs kept the hot anions from pairing. So fast a quench leaves more disorder than a real glass has, and the composition may really crystallise or unmix.", "cell": "Number 6 of 6. One cell's values scatter about the glass's.", "atoms_in_the_cell": {"Hf": 31, "O": 65, "Y": 2}, "structure": {"method": "A learned potential's quench, last relaxed in r²SCAN+rVV10 by our DFT code.", "cubic_cell_side_angstrom": 10.542, "positions_angstrom": {"Hf": [[2.46, 7.24, 2.48], [1.66, 1.73, 6.68], [9.24, 8.68, 3.05], [10.5, 7.65, 8.07], [8.99, 2.59, 9.77], [6.03, 8.27, 3.49], [1.71, 2.31, 10.34], [4.88, 7.48, 9.15], [9.05, 0.37, 6.22], [3.94, 9.9, 1.08], [2.51, 9.67, 8.21], [2.51, 1.74, 2.82], [9.65, 1.88, 3.14], [4.56, 4.89, 3.06], [1.66, 5.0, 8.48], [1.33, 9.39, 4.99], [5.62, 1.76, 3.81], [10.27, 5.62, 3.52], [7.49, 0.53, 1.21], [2.49, 4.16, 5.16], [6.99, 0.11, 8.75], [0.38, 9.94, 0.49], [3.66, 7.06, 6.1], [7.8, 8.1, 0.08], [4.16, 4.51, 0.08], [6.6, 5.16, 5.41], [5.01, 10.22, 6.12], [7.34, 7.96, 6.68], [10.11, 5.84, 0.33], [9.54, 4.3, 6.39], [7.25, 5.22, 8.72]], "O": [[7.09, 10.09, 6.58], [8.56, 5.14, 4.7], [0.96, 6.55, 9.59], [4.54, 5.36, 5.21], [0.54, 4.73, 5.09], [2.61, 5.47, 3.65], [7.47, 1.21, 3.19], [8.59, 2.29, 1.29], [2.98, 3.52, 9.19], [6.83, 8.57, 8.7], [3.53, 6.04, 9.27], [3.76, 5.97, 1.47], [1.53, 2.31, 4.64], [9.89, 10.12, 4.41], [6.6, 3.92, 6.88], [4.37, 8.37, 2.28], [1.64, 8.17, 6.91], [9.5, 10.5, 1.99], [2.26, 1.1, 8.57], [8.06, 6.07, 6.86], [6.11, 6.22, 3.31], [8.87, 6.88, 9.38], [6.36, 3.71, 3.98], [1.87, 8.76, 1.36], [8.35, 4.61, 0.0], [7.09, 1.71, 10.01], [0.89, 5.96, 1.83], [3.62, 9.0, 9.79], [3.84, 3.06, 3.8], [3.27, 2.91, 6.54], [5.49, 10.15, 4.17], [5.4, 1.6, 5.75], [6.3, 6.67, 10.36], [0.48, 0.08, 6.58], [9.29, 2.2, 5.35], [0.03, 5.79, 7.38], [0.7, 3.33, 7.37], [5.51, 3.98, 1.52], [8.81, 6.35, 2.14], [4.17, 8.56, 7.43], [2.94, 10.47, 6.21], [8.42, 9.98, 10.22], [9.68, 3.85, 2.82], [2.11, 10.44, 3.56], [0.39, 3.99, 10.08], [5.87, 10.06, 0.28], [8.62, 1.16, 8.03], [0.38, 7.73, 3.8], [5.57, 7.95, 5.49], [0.76, 9.23, 9.18], [7.9, 8.17, 4.53], [4.46, 1.0, 2.25], [2.31, 0.55, 0.7], [9.79, 8.2, 0.92], [0.73, 1.98, 1.99], [8.71, 3.86, 8.21], [2.89, 7.96, 4.52], [5.77, 6.49, 7.58], [9.2, 8.73, 7.0], [5.13, 0.53, 8.09], [2.57, 5.52, 6.75], [2.94, 3.19, 1.17], [7.37, 8.89, 2.03], [5.69, 4.13, 9.33], [10.49, 1.27, 10.08]], "Y": [[7.6, 4.46, 2.11], [4.97, 2.72, 7.75]]}}, "density": {"method": "The volume that VASP's r²SCAN+rVV10 gave after the learned potential's quench.", "known_error": "It was 4% from the measured density (root mean square) in 45 oxide glasses and dense films.", "g_per_cm3": 9.57}, "thermal_conductivity": {"method": "Calculated by the harmonic theory of Allen and Feldman, in r²SCAN+rVV10 without spin, by our plane-wave PAW DFT code. That relaxed the cell's atoms again at its volume, to 0.003 eV/Å, and found its force constants by perturbation theory, at 500 eV and Γ. They were interpolated to 4×4×4 wavevectors, with the long-ranged forces of the Born charges. A mode's diffusivity sums its couplings to the others by the heat flux, and we gave that sum's delta function a Gaussian's standard deviation of 1.2 meV, which is four spacings of the lower half of the modes. The modes have Bose–Einstein statistics, and the structure is frozen at every temperature. Anharmonicity, the long free paths of sound waves, any electrons' heat and a film's interfaces are left out.", "known_error": "It usually reads low, and it failed its check on films. For about 55 bulk oxide glasses at room temperature, it gave a median 0.8 of the measured value, and 0.65 to 1.1 for eight in ten. About a quarter of those were measured as diffusivities, which we multiplied by our own heat capacities. For 19 oxide and nitride films the median was 0.8 too, but that range was 0.5 to 1.6, and it predicted the changes between one laboratory's films no better than assuming none. In–Zn and In–Ga–Zn oxides read 0.45 to 0.75, and no oxide of Hf or Zr could be checked. Other temperatures are nearly unchecked, and the cold values can be much lower still, as Si₃N₄'s was at 100 K.", "at_300_k_w_per_m_k": 0.914, "along_x_y_and_z_at_300_k_w_per_m_k": [0.876, 0.925, 0.94], "by_temperature_w_per_m_k": {"100 K": 0.446, "150 K": 0.62, "200 K": 0.751, "250 K": 0.846, "300 K": 0.914, "400 K": 0.998, "500 K": 1.04, "600 K": 1.07}}, "dielectric_response": {"method": "Perturbation theory in r²SCAN+rVV10 by our DFT code, on a shifted 2×2×2 mesh, with the ions' part from the harmonic modes at Γ. One soft mode can dominate that part in a cell.", "known_error": "These weren't themselves checked against measurements. In 356 oxide cells both constants were a median 2% above those of a method in VASP, whose static constant erred by about 25% against measured oxides. That one was 1.6 to 1.8 times too high for five of nine films with much La or Zr, and only 0.4 to 0.6 of the four highest measured constants, those of Nb₂O₅, SrTa₂O₆, LaLuO₃ and a bismuth borate.", "electronic_dielectric_constant": 4.52, "static_dielectric_constant": 20.9, "mean_born_charges_e": {"Hf": 5.04, "O": -2.53, "Y": 4.04}}, "notes_on_the_results": {"remarks": ["1 of the 6 melts showed Bragg peaks at first, and ended amorphous only when cooled again, faster."]}, "run_times": ["r²SCAN+rVV10 relaxation, perturbation theory with a field and Allen–Feldman sums in our DFT code (98 atoms): 756 s on 16 vCPUs (AMD EPYC)."]}